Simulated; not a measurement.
{"formula": "Ba3RhO6", "space_group": "C2/m", "property": "orbital make-up of the electronic states", "method": {"name": "r²SCAN, with Löwdin's projections of the states", "program": "our DFT code", "known_error": "In our tests on 61 crystals, our DFT code and VASP agreed within 0.05 eV on a centre and 1 point on a share nine times in ten, but another choice of orbitals often changes a share by 10 to 60% of itself, and typically moves a centre by 0.1 eV, or by 0.3 for an early metal's d and 0.7 for a metal's p."}, "notes": ["Our DFT code projects the states on free atoms' orbitals, made orthogonal by Löwdin's method, and our own script averages over energy, so counts and shares are approximate.", "A shell's centre is the mean energy of the middle 80% of its filled states, over all its element's atoms, and its marks are the means around their 10% and 90% points. Its count includes its share of the bonds, so a formally empty shell has one too.", "What a shell has below the lowest energy that is counted, as in the 2s bands of N, O and F, is left out, so its count can be short.", "Energies are from the valence-band top, and states are counted down to −12 eV, or −17 for Ba 5p. A shell may have gaps between its marks, so its centre is a mean and needn't be a level. Weight in a distant band can pull a mark far out, and the centre too.", "The shares of the highest filled and the lowest empty state are means over any states that are degenerate with them. Those within 0.3 eV can differ, since a flatter band nearby can outweigh that state.", "The rest of the states lies in shells that aren't named, such as most elements' outer s, or in no orbital, as between the atoms. Most metals' empty p shells aren't projected on, so their neighbours' counts and shares take in part of that weight.", "The empty d shell of Ba is projected on for the shares, and not for the counts.", "The d shell of Ba is wide enough to take in part of the neighbours' states, so its weight in the filled states can be too high.", "These states are calculated without spin–orbit coupling, which would split Ba 5p.", "The remaining notes are on the crystal's structure and ground state.", "r²SCAN can choose the wrong magnetic order, or give one to a crystal that really has none."], "caution": "The crystal's structure or ground state is in some doubt; see the notes after the results.", "structure": {"cell": {"a": 10.429, "b": 6.042, "c": 6.323, "beta": 123.17}, "sites": [["Ba", "2a", 0, 0, 0], ["Ba", "4i", 0.2403, 0, 0.725], ["Rh", "2d", 0, 0.5, 0.5], ["O", "4i", 0.2931, 0, 0.2062], ["O", "8j", 0.0545, 0.2745, 0.3455]], "relaxed_in": "r²SCAN", "starting_structure": "a calculated one from the Alexandria database"}, "values": {"filled_shells": {"Ba 5p": {"electrons_per_atom": 5.8, "centre_eV": -10.97, "lower_mark_eV": -11.4, "upper_mark_eV": -9.7}, "Rh 4d": {"electrons_per_atom": 6.4, "centre_eV": -4.71, "lower_mark_eV": -5.6, "upper_mark_eV": -1.2}, "O 2p": {"electrons_per_atom": 5.1, "centre_eV": -1.85, "lower_mark_eV": -4.8, "upper_mark_eV": -0.5}}, "shares_within_0.3_eV_of_the_valence_band_top_percent": {"O 2p": 88, "Rh 4d": 5, "Ba 5d": 3, "the rest": 3}, "shares_within_0.3_eV_of_the_conduction_band_bottom_percent": {"Rh 4d": 46, "O 2p": 43, "Ba 5d": 8, "the rest": 4}, "shares_of_the_highest_filled_state_percent": {"O 2p": 93, "Rh 4d": 2, "Ba 5d": 2, "the rest": 3}, "shares_of_the_lowest_empty_state_percent": {"Rh 4d": 48, "O 2p": 36, "Ba 5d": 13, "the rest": 3}}, "ground_state": {"method": "r²SCAN", "program": "our DFT code", "energy_above_hull_meV_per_atom": 43, "magnetic_order": "antiferromagnetic"}, "notes_on_the_results": {"notes": ["The highest energy at which Ba 5p holds most of the states is −10.27 eV, and the next band begins 4.50 eV above that.", "The remaining notes are on the crystal's structure and ground state.", "Without a U, the gap in r²SCAN of a compound with moments on an open d shell can be several times too narrow.", "The ground state leaves out spin–orbit coupling, which is strong on Rh, and can change or remove the moments, and with them the order and any gap."]}, "run_times": {"this_property": ["Our DFT code, r²SCAN single point with density of states, 2 runs (20 atoms, 100 k-points, 567-point k-mesh for the density of states, spin-polarised): 2.0 to 3.2 min each on 16 vCPUs (AMD EPYC).", "Of these, the runs added for the analysis of the shells (methods run: r²SCAN) used 51 vCPU-minutes.", "Of these, the runs added for the analysis of the band edges (methods run: r²SCAN) used 32 vCPU-minutes.", "A calculation may also rest on runs that weren't added for it."]}}